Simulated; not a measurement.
{"formula": "Pb2VO2(SeO3)2Cl", "space_group": "P2_1", "property": "an insulator's optical gap, which is its quasiparticle gap less the exciton's binding", "method": {"name": "G₀W₀ with the Bethe–Salpeter equation, starting from the crystal as relaxed in r²SCAN", "program": "dft", "as_run": ["Optical gap by G₀W₀ and the Bethe–Salpeter equation, in the DFT code, from r²SCAN's states on its structure from r²SCAN. Spin–orbit coupling, phonons and the ions' screening are left out."], "by_quantity": ["optical gap: G₀W₀ and the Bethe–Salpeter equation, for the lowest exciton, which may be dark or indirect; estimated for the indirect exciton, with the direct one at 2.38 eV"], "in_general": "The lowest singlet exciton's binding energy is taken off G₀W₀'s gap from r²SCAN. Spin–orbit coupling, phonons and the ions' screening are left out. The result missed 45 measured optical gaps above 3 eV by 0.4 eV on average, against HSE06's 0.8. It averaged 0.3 eV too low above 5 eV. Those tests extrapolated the basis, where this calculation takes the DFT code's correction for it, and their errors needn't hold where compact d or f levels form a band edge. The DFT code calculates the quasiparticle levels and solves the equation. Our own scripts extrapolate both in k-points, apply the DFT code's correction for the incomplete basis, subtract the binding from the gap, and use the Wannier–Mott formula for an exciton that is too wide.", "caveats": ["No parameter was fitted to measurement, but r²SCAN is G₀W₀'s usual start here because it came nearest to measured gaps in tests, which may have included this crystal."]}, "notes": ["Optical gap by G₀W₀ and the Bethe–Salpeter equation, in the DFT code, from r²SCAN's states on its structure from r²SCAN. Spin–orbit coupling, phonons and the ions' screening are left out."], "caution": "Some of these results are doubtful; see the notes after them.", "structure": {"cell": {"a": 8.404, "b": 5.297, "c": 10.774, "beta": 112.11}, "sites": [["Pb", "2a", 0.1771, 0, 0.1862], ["Pb", "2a", 0.2982, 0.4585, 0.5028], ["V", "2a", 0.3517, 0.4724, 0.94], ["Se", "2a", 0.1265, 0.963, 0.8052], ["Se", "2a", 0.4897, 0.4534, 0.2737], ["Cl", "2a", 0.1212, 0.9408, 0.4424], ["O", "2a", 0.0864, 0.4136, 0.2555], ["O", "2a", 0.1352, 0.2333, 0.8939], ["O", "2a", 0.1843, 0.7366, 0.934], ["O", "2a", 0.3268, 0.3848, 0.127], ["O", "2a", 0.3341, 0.5108, 0.7862], ["O", "2a", 0.4188, 0.709, 0.334], ["O", "2a", 0.4409, 0.2278, 0.3698], ["O", "2a", 0.4734, 0.1547, 0.969]], "relaxed_in": "r²SCAN", "starting_structure": "a measured one from the Crystallography Open Database"}, "values": {"optical_gap_by_G₀W₀_and_the_Bethe–Salpeter_equation_in_eV": "2.33 (estimated for the indirect exciton, with the direct one at 2.38 eV)", "energy_of_the_lowest_direct_exciton_by_G₀W₀_and_the_Bethe–Salpeter_equation_in_eV": 2.38, "excess_of_the_least_direct_gap_over_the_band_gap_by_G₀W₀_before_the_exciton_in_eV": 0.05, "binding_energy_of_the_exciton_that_the_optical_gap_counts_in_eV": 0.7, "band_gap_by_G₀W₀_before_the_exciton_in_eV": 3.03, "is_found_to_have_a_dark_or_weak_lowest_exciton_with_no_bright_line_within_0.4_eV_(counted_as_no_if_its_brightness_isn't_calculated)": true}, "notes_on_the_results": {"notes": ["Band gap by G₀W₀: 3.03 eV, indirect, from a point near k = (0, 0.33, 0.5) to Γ. The least direct gap is 3.08 eV, at the zone-boundary point k = (0, 0, 0.5). Other k-points, in another valley or along a flat band, lie so near an edge in energy that whether the gap is direct is too close to tell. Taken at face value, the valence band is 0.02 eV lower at a point near k = (0, 0.33, 0) than at a point near k = (0, 0.33, 0.5), and the conduction band is about as high at the zone-boundary point k = (0, 0, 0.5) as at Γ. Here k is in the reciprocal axes of the conventional cell.", "On r²SCAN's bands, all moved by one shift, the equation binds the lowest singlet exciton by 0.63 eV below the least direct gap, with an electronic permittivity of 4.22 in the random-phase approximation, after numerical corrections to the 0.63 and 0.62 eV that meshes of 12 and 30 k-points give. On G₀W₀'s own levels, by a run on a coarse mesh, that becomes 0.70 eV.", "The lowest singlet is dark, with an oscillator strength under 0.0001 per nm³. It sets the optical gap all the same, since it can still absorb a little, by itself or with a phonon. No bright line lies below the direct gap.", "Optical gap: 2.33 eV, with a numerical error of about 0.25 eV. That error's share from the basis isn't measured for this crystal, but is taken as 40% of G₀W₀'s correction for it, and at least 0.25 eV. The optical gap is an estimate of the indirect exciton's energy. Only the direct exciton is calculated, which lies at 2.38 eV, and the indirect one is taken to be bound as strongly. A compact exciton gains less from an indirect gap, so the real edge may lie somewhat higher. Light makes an indirect exciton only with a phonon, so absorption begins weakly.", "The compact d levels of V converge very slowly with the basis in GW, so where they form a band edge, the gap rests on the DFT code's correction for that basis, and may be off by a few tenths of an eV. But its accuracy isn't established for V, where the error may be larger. Spin–orbit coupling changes r²SCAN's gap by under 0.02 eV, which isn't included."], "on_the_method": {"caveats": ["The optical gap is an estimate of the indirect exciton's energy.", "The compact d levels of V converge very slowly with the basis in GW, so where they form a band edge, the gap rests on the DFT code's correction for that basis, and may be off by a few tenths of an eV. But its accuracy isn't established for V, where the error may be larger."], "uncertainty_of_the_calculation": {"optical gap": "0.25 eV"}}}, "run_times": {"this_calculation": ["G₀W₀@r²SCAN quasiparticle energies with their ground state (28 atoms, 9 k-points, 1,137 bands, 100 eV screening cutoff): 49 s on 16 vCPUs (Intel Xeon).", "G₀W₀@r²SCAN quasiparticle energies with their ground state (28 atoms, 18 k-points, 1,137 bands, 100 eV screening cutoff): 38 s on 60 vCPUs (Intel Xeon).", "G₀W₀@r²SCAN quasiparticle energies without the basis correction, with their ground state (28 atoms, 18 k-points, 1,137 bands, 100 eV screening cutoff): 3.4 min on 16 vCPUs (Intel Xeon).", "G₀W₀@r²SCAN quasiparticle energies with the basis correction, with their ground state (28 atoms, 18 k-points, 699 bands, 100 eV screening cutoff): 2.9 min on 16 vCPUs (Intel Xeon).", "r²SCAN single point with band energies, 2 runs (28 atoms, 24 k-points): 29 s (bands at 2 k-points) and 32 s (bands at 6 k-points) on 4 vCPUs (AMD EPYC).", "r²SCAN single point with band energies, 3 runs (28 atoms, 96 k-points): from 17 s (bands at 1 k-point) to 39 s (bands at 53 k-points) on 16 vCPUs, summing to 94 s.", "r²SCAN DFPT permittivity and Born charges with their ground state (28 atoms, 50 k-points, 72-point k-mesh for the field's response in a reduced basis): 4.4 min on 16 vCPUs (AMD EPYC).", "BSE@r²SCAN singlet and triplet excitons with their ground state and RPA screening, 3 runs (28 atoms, 35 valence and 10 conduction bands, 357 empty bands in the screening, 50 eV screening cutoff): from 89 s to 4.3 min (both of those: 12 k-points) on 16 vCPUs, summing to 9.1 min.", "BSE@r²SCAN singlet and triplet excitons with their ground state and RPA screening (28 atoms, 12 k-points, 58 valence and 32 conduction bands, 1,164 empty bands in the screening, 110 eV screening cutoff): 14 min on 32 vCPUs (Intel Xeon).", "BSE@G₀W₀@r²SCAN singlet exciton with its quasiparticle energies and ground state (28 atoms, 12 k-points, 35 valence and 10 conduction bands, 1,009 empty bands in the screening, 100 eV screening cutoff): 51 min on 16 vCPUs (Intel Xeon).", "r²SCAN+SOC single point with band energies (28 atoms, 24 k-points, with a search for the band edges over many further k-points): 44 s on 16 vCPUs (AMD EPYC).", "Together these used 28 vCPU-hours."]}}